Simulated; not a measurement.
{"series": "Guests making the same hops into vacancies of amorphous W₂C, in which only the guest changes", "guest": "Nb", "host": "amorphous W₂C", "what": "One Nb atom on a site of W, hopping into a vacancy of that site's element beside it. A real glass needn't diffuse by vacancies, which can close up, above all when it's warm.", "method": "Plane-wave PAW DFT in our DFT code, in neutral cells at the host's own lattice, with a Gaussian smearing of 0.1 eV and no vibrational terms. r²SCAN relaxed the atoms to about 0.025 eV/Å, and ran climbing-image elastic bands to 0.06, at the one k-point (¼, ¼, ¼) and without the program's default test that a top has only one unstable direction. Its energies are single points with a search for lower electronic states, on a shifted 2×2×2 mesh, with a smooth cutoff centred on 510 eV, and are extrapolated to no smearing. PBEsol and RPBE have the same structures, scaled to the host's volume in that functional, with no relaxation or search of their own, so a very low barrier can come out negative. They start from r²SCAN's state, or for a foreign guest from V to Ni afresh, with a moment on it.", "search": "The learned potential PET-MAD-S 1.6 tried 24 random vacancies, each with up to three of its nearest like atoms. 24 stayed open at both ends of a hop with a barrier, and each took its easiest such hop. r²SCAN ran 12 of them for the host's own atom, and these are among those that it confirmed. So they aren't a fair sample of all its sites, and probably favour that atom over a guest. A guest starts from that atom's band. The potential also relaxed three bowed paths for it, and r²SCAN ran the lowest that went another way, if that was about as low. Other neighbours' hops, and the vacancy's way back round the guest, weren't tried.", "definitions": "The substitution energy is that of exchanging a host atom for the guest, with both elements as reservoirs. It and the binding count from any lower state to which the host relaxed once its atom was put back (host_settled_by_eV). A vacancy's formation energy is against its own element too. The binding is positive where the guest makes the vacancy cheaper to form. The barrier is the path's top over its start. The activation over the host's own atom is the guest's barrier, less that atom's on the same hop and less the binding. An element's reference is its crystal, relaxed in each functional: body-centred cubic Nb; body-centred cubic W. A rate is (kT/h) exp(−barrier/kT), with that prefactor assumed, for a guest that is already at the start. It ignores the hop back, and so is no rate of diffusion. Neighbours lie within 0.45 Å of the sum of the two covalent radii. Charges and volumes are Bader's, and are null where the program warned of unstable basins at or beside the guest, and for Be, whose charges proved erratic. Moments are Hirshfeld's, and in a host that is otherwise no magnet a small one on the cell alone may be an artefact. atoms_near lists those within 3.6 Å of the guest, by their x, y and z from it in Å. band is at the one k-point, and gives each image's distance of the guest from its start in Å, and its energy in eV. Of the other bands, an unfinished one was usually stopped as too high, so its top is no saddle, and one to no well ends under 0.05 eV below its top. band's_warnings are the program's own codes. estimated_change_at_a_relaxed_volume_eV comes from the pressures and the bulk modulus, and isn't included in any value.", "lab_check": "This sort of host hasn't been checked. In metallic glasses, changes between guests in the main method's mean activation over the host's own atom missed those in measured activation energies of diffusion by 105% of their size.", "known_errors": "Sites differ, and one guest's barriers in one host scatter by a median 60% of their mean. A missed path leaves a barrier too high. Twice as many bowed paths from another seed moved 48 barriers by a mean of 0.000 eV (0.0% of their mean size). Going from the one k-point to the mesh moved 1309 barriers of voids and vacancies by a mean of 0.05 eV (5% of their mean size), and a 3×3×3 mesh then moved 16 voids' barriers by a mean of 0.02 eV (1% of their mean size). VASP's r²SCAN, on the same structures, differed from 23 barriers by a mean of 0.005 eV (0.5% of their mean size). The test of a top's order left 13 voids' barriers unchanged, 12 of them in metallic glasses. Three more, in trial cells of nitrides, gave no comparison, as the repeat found a lower start. No larger cell was tried.", "the_host": {"cells": "3 periodic cells with no surface, chosen from four or five for a low energy and no strong Bragg peak, though so small a cell can be partly ordered or demixed. Learned potentials quenched them from the melt (NEP89, under 1 GPa, at about 200 and 800 K/ps). The learned PET-MAD-S 1.6 annealed each briefly and kept whichever of 510 or more local disturbances, swaps of unlike atoms among them, lowered it, and r²SCAN relaxed it to about zero stress. Such a glass can still settle further, and a deposited film can be more porous, less pure or crystalline.", "atoms_in_a_cell": {"C": 36, "W": 72}, "in_r²SCAN_without_spin": {"density_g_cm3": 16.52, "one_cell's_rough_bulk_modulus_GPa": 310, "states_at_the_Fermi_level_per_eV_and_atom": 0.44, "mean_Bader_charges_e": {"C": -1.6, "W": 0.8}}}, "over_the_hops": {"on_W_sites": {"substitution_energy_eV": {"count": 4, "mean": {"r²SCAN": -1.0, "PBEsol": -0.85, "RPBE": -0.88}, "r²SCAN's_range": [-1.35, -0.71], "r²SCAN's_standard_error": 0.14, "methods'_agreement_beyond_0.05_eV": {"on_each_member's_sign": {"agree": 4, "disagree": 0}, "on_each_pair's_order": {"agree": 6, "disagree": 0}}}, "binding_to_the_vacancy_eV": {"count": 3, "mean": {"r²SCAN": 0.03, "PBEsol": 0.05, "RPBE": 0.04}, "r²SCAN's_range": [-0.03, 0.1], "r²SCAN's_standard_error": 0.04, "methods'_agreement_beyond_0.05_eV": {"on_each_member's_sign": {"agree": 1, "disagree": 0, "too_close_to_tell": 2}, "on_each_pair's_order": {"agree": 1, "disagree": 0, "too_close_to_tell": 2}}}, "barrier_eV": {"count": 3, "mean": {"r²SCAN": 0.61, "PBEsol": 0.61, "RPBE": 0.62}, "r²SCAN's_range": [0.34, 0.82], "r²SCAN's_standard_error": 0.14, "methods'_agreement_beyond_0.05_eV": {"on_each_member's_sign": {"agree": 3, "disagree": 0}, "on_each_pair's_order": {"agree": 3, "disagree": 0}}}, "activation_over_the_host's_own_atom_eV": {"count": 3, "mean": {"r²SCAN": -0.42, "PBEsol": -0.37, "RPBE": -0.37}, "r²SCAN's_range": [-0.46, -0.38], "r²SCAN's_standard_error": 0.02, "methods'_agreement_beyond_0.05_eV": {"on_each_member's_sign": {"agree": 3, "disagree": 0}, "on_each_pair's_order": {"agree": 1, "disagree": 0, "too_close_to_tell": 2}}}}}, "hops": [{"hop": 1, "cell": 2, "between_sites_of": "W", "barrier_eV": {"r²SCAN": 0.82, "PBEsol": 0.81, "RPBE": 0.83}, "end_over_start_eV": {"r²SCAN": -0.57, "PBEsol": -0.56, "RPBE": -0.5}, "substitution_energy_eV": {"r²SCAN": -1.35, "PBEsol": -1.14, "RPBE": -1.21}, "binding_to_the_vacancy_eV": {"r²SCAN": -0.03, "PBEsol": 0.02, "RPBE": -0.01}, "activation_over_the_host's_own_atom_eV": {"r²SCAN": -0.46, "PBEsol": -0.45, "RPBE": -0.41}, "barrier_of_the_host's_own_atom_eV": {"r²SCAN": 1.32, "PBEsol": 1.24, "RPBE": 1.26}, "vacancy's_formation_energy_with_no_guest_eV": {"r²SCAN": 1.78, "PBEsol": 2.27, "RPBE": 1.76}, "log10_of_the_hop's_rate_per_s": {"100 °C": {"r²SCAN": 1.8, "PBEsol": 1.9, "RPBE": 1.7, "spread": 0.2}, "400 °C": {"r²SCAN": 7.0, "PBEsol": 7.1, "RPBE": 6.9, "spread": 0.2}}, "in_r²SCAN": {"with_no_vacancy": {"distance_from_the_site_Å": 0.2, "neighbours": {"C": {"count": 4, "shortest_Å": 2.17, "mean_Å": 2.26}, "W": {"count": 12, "shortest_Å": 2.86, "mean_Å": 3.11}}, "charge_e": 1.45, "volume_Å³": 12.8, "moment_μB": 0.0}, "at_the_start": {"neighbours": {"C": {"count": 4, "shortest_Å": 2.13, "mean_Å": 2.23}, "W": {"count": 11, "shortest_Å": 2.83, "mean_Å": 3.13}}, "charge_e": 1.53, "volume_Å³": 13.4, "moment_μB": 0.0, "atoms_near": "C -0.91 -1.69 0.92; C -0.90 2.02 -0.01; C 0.08 -0.13 -2.29; C 2.03 -1.06 -0.22; W 2.04 0.91 -1.74; W -0.55 1.84 -2.15; W 0.97 -2.55 1.04; W 1.04 2.78 0.24; W 1.29 -1.86 -2.02; W -2.79 1.23 -0.49; W -2.86 -1.11 0.71; W -2.15 -0.78 -2.18; W 3.22 0.57 0.67; W -1.19 -3.17 -0.58"}, "at_the_top": {"neighbours": {"C": {"count": 4, "shortest_Å": 2.18, "mean_Å": 2.45}, "W": {"count": 11, "shortest_Å": 2.8, "mean_Å": 3.19}}, "charge_e": 1.47, "volume_Å³": 14.3, "moment_μB": 0.0, "atoms_near": "C -0.87 -1.98 -0.24; C -0.87 1.73 -1.02; C -0.09 1.20 2.44; C 1.96 -1.38 -1.31; W 1.18 2.38 -0.87; W 0.82 -0.84 2.73; W 1.96 1.52 1.65; W 0.97 -2.87 -0.04; W -1.17 -2.24 1.80; C 2.68 -0.39 1.61; W -2.84 -1.51 -0.40; W -2.73 0.84 -1.58; W 3.27 0.12 -0.41; W 1.92 0.37 -2.76; W -0.51 1.37 -3.13; C 0.07 -0.57 -3.54"}, "moving_most_across_the_top": "the guest", "at_the_end": {"neighbours": {"C": {"count": 4, "shortest_Å": 2.17, "mean_Å": 2.36}, "W": {"count": 12, "shortest_Å": 2.97, "mean_Å": 3.14}}, "charge_e": 1.42, "volume_Å³": 13.9, "moment_μB": 0.0}, "jump_Å": 2.58, "neighbours_left_behind": 9, "other_atoms_that_moved_over_1_Å": [], "band": [[0.0, 0.0], [0.2, 0.14], [0.6, 0.48], [0.9, 0.73], [1.2, 0.89], [1.3, 0.82], [1.6, 0.58], [1.9, 0.3], [2.2, -0.08], [2.5, -0.52], [2.6, -0.61]], "moved_with_spin": false, "rise_in_the_cell's_pressure_from_start_to_top_GPa": -0.79, "estimated_change_at_a_relaxed_volume_eV": {"barrier": -0.01}}}, {"hop": 2, "cell": 2, "between_sites_of": "W", "barrier_eV": {"r²SCAN": 0.68, "PBEsol": 0.65, "RPBE": 0.68}, "end_over_start_eV": {"r²SCAN": 0.44, "PBEsol": 0.44, "RPBE": 0.42}, "substitution_energy_eV": {"r²SCAN": -0.86, "PBEsol": -0.73, "RPBE": -0.76}, "binding_to_the_vacancy_eV": {"r²SCAN": 0.04, "PBEsol": 0.04, "RPBE": 0.05}, "activation_over_the_host's_own_atom_eV": {"r²SCAN": -0.38, "PBEsol": -0.35, "RPBE": -0.34}, "barrier_of_the_host's_own_atom_eV": {"r²SCAN": 1.02, "PBEsol": 0.95, "RPBE": 0.97}, "vacancy's_formation_energy_with_no_guest_eV": {"r²SCAN": -0.14, "PBEsol": 0.26, "RPBE": -0.09}, "log10_of_the_hop's_rate_per_s": {"100 °C": {"r²SCAN": 3.7, "PBEsol": 4.2, "RPBE": 3.6, "spread": 0.6}, "400 °C": {"r²SCAN": 8.1, "PBEsol": 8.3, "RPBE": 8.0, "spread": 0.3}}, "in_r²SCAN": {"with_no_vacancy": {"distance_from_the_site_Å": 0.0, "neighbours": {"C": {"count": 4, "shortest_Å": 2.3, "mean_Å": 2.4}, "W": {"count": 10, "shortest_Å": 2.57, "mean_Å": 2.84}}, "charge_e": 1.04, "volume_Å³": 12.3, "moment_μB": 0.0}, "at_the_start": {"neighbours": {"C": {"count": 4, "shortest_Å": 2.27, "mean_Å": 2.34}, "W": {"count": 9, "shortest_Å": 2.61, "mean_Å": 2.92}}, "charge_e": 1.24, "volume_Å³": 12.9, "moment_μB": 0.0, "atoms_near": "C 2.18 0.57 0.30; C -0.32 -1.69 1.58; C -2.13 -0.80 -0.58; C 0.77 -0.87 -2.11; W 1.19 -0.17 2.32; W 1.78 0.99 -1.83; W -1.15 -0.01 -2.53; W -1.07 -2.69 -0.17; W -2.66 1.20 -0.35; W -2.30 -0.83 1.62; W -1.06 2.05 1.96; W -0.47 2.83 -0.98; W 1.77 2.67 0.70"}, "at_the_top": {"neighbours": {"C": {"count": 4, "shortest_Å": 2.1, "mean_Å": 2.33}, "W": {"count": 11, "shortest_Å": 2.68, "mean_Å": 3.09}}, "charge_e": 1.42, "volume_Å³": 12.9, "moment_μB": 0.0, "atoms_near": "C -0.19 0.44 -2.05; C 1.05 1.86 0.56; C -1.05 -0.53 2.16; C -2.50 0.50 -0.16; W -1.99 -1.79 0.22; W -0.02 1.33 2.51; W 0.71 2.32 -1.58; W 0.36 -2.16 1.92; W 1.69 -0.59 -2.36; W 0.84 -2.83 -1.07; W -1.11 -1.47 -2.62; W -2.13 1.24 -2.08; W 3.04 1.24 -0.53; W 2.99 -1.45 0.27; W -2.85 0.53 1.84"}, "moving_most_across_the_top": "the guest", "at_the_end": {"neighbours": {"C": {"count": 3, "shortest_Å": 2.14, "mean_Å": 2.22}, "W": {"count": 10, "shortest_Å": 2.75, "mean_Å": 3.01}}, "charge_e": 1.25, "volume_Å³": 13.4, "moment_μB": 0.0}, "jump_Å": 1.88, "neighbours_left_behind": 6, "other_atoms_that_moved_over_1_Å": [], "band": [[0.0, 0.0], [0.3, 0.24], [0.7, 0.49], [1.0, 0.62], [1.2, 0.67], [1.5, 0.7], [1.6, 0.77], [1.8, 0.62], [1.9, 0.45]], "moved_with_spin": false, "rise_in_the_cell's_pressure_from_start_to_top_GPa": -0.55, "estimated_change_at_a_relaxed_volume_eV": {"barrier": -0.02}}}, {"hop": 3, "cell": 3, "between_sites_of": "W", "no_barrier": "The guest hardly rests at its start, as its path rises by under 0.05 eV, on the band or in the single points.", "no_binding": "The guest's places with and without the vacancy are 1.0 Å apart, so the difference between two sites might count as binding.", "substitution_energy_eV": {"r²SCAN": -0.71, "PBEsol": -0.62, "RPBE": -0.62}, "barrier_of_the_host's_own_atom_eV": {"r²SCAN": 0.36, "PBEsol": 0.34, "RPBE": 0.36}, "vacancy's_formation_energy_with_no_guest_eV": {"r²SCAN": 1.84, "PBEsol": 2.07, "RPBE": 1.82}, "in_r²SCAN": {"with_no_vacancy": {"distance_from_the_site_Å": 0.1, "neighbours": {"C": {"count": 2, "shortest_Å": 2.19, "mean_Å": 2.2}, "W": {"count": 11, "shortest_Å": 2.55, "mean_Å": 3.04}}, "charge_e": 1.12, "volume_Å³": 13.7, "moment_μB": 0.0}, "at_the_start": {"neighbours": {"C": {"count": 3, "shortest_Å": 2.32, "mean_Å": 2.4}, "W": {"count": 13, "shortest_Å": 2.89, "mean_Å": 3.31}}, "charge_e": 1.36, "volume_Å³": 15.2, "moment_μB": 0.0, "atoms_near": "C 1.19 -1.98 0.24; C -0.14 -0.63 -2.24; C 1.76 1.13 1.45; W 2.60 1.18 -0.44; W 1.96 -0.87 1.95; C -1.95 2.06 0.73; W -1.46 -2.17 -1.71; W -2.45 -1.62 1.20; W 2.56 -1.53 -1.25; W -1.48 1.02 -2.70; W -0.38 -3.26 0.82; W 0.93 2.94 -1.42; W -0.55 -0.90 3.23; C -3.15 -1.30 -0.74; W -3.41 0.72 -0.16; W -2.27 1.06 2.48; W 1.23 0.77 -3.26"}}}, {"hop": 4, "cell": 3, "between_sites_of": "W", "barrier_eV": {"r²SCAN": 0.34, "PBEsol": 0.37, "RPBE": 0.36}, "end_over_start_eV": {"r²SCAN": 0.1, "PBEsol": 0.23, "RPBE": 0.15}, "substitution_energy_eV": {"r²SCAN": -1.07, "PBEsol": -0.93, "RPBE": -0.93}, "binding_to_the_vacancy_eV": {"r²SCAN": 0.1, "PBEsol": 0.09, "RPBE": 0.08}, "activation_over_the_host's_own_atom_eV": {"r²SCAN": -0.42, "PBEsol": -0.33, "RPBE": -0.37}, "barrier_of_the_host's_own_atom_eV": {"r²SCAN": 0.66, "PBEsol": 0.6, "RPBE": 0.65}, "vacancy's_formation_energy_with_no_guest_eV": {"r²SCAN": 0.94, "PBEsol": 1.28, "RPBE": 0.91}, "log10_of_the_hop's_rate_per_s": {"100 °C": {"r²SCAN": 8.3, "PBEsol": 7.9, "RPBE": 8.1, "spread": 0.4}, "400 °C": {"r²SCAN": 10.6, "PBEsol": 10.4, "RPBE": 10.5, "spread": 0.2}}, "in_r²SCAN": {"with_no_vacancy": {"distance_from_the_site_Å": 0.1, "neighbours": {"C": {"count": 3, "shortest_Å": 2.18, "mean_Å": 2.22}, "W": {"count": 13, "shortest_Å": 2.72, "mean_Å": 3.06}}, "charge_e": 1.3, "volume_Å³": 12.4, "moment_μB": 0.0}, "at_the_start": {"neighbours": {"C": {"count": 3, "shortest_Å": 2.13, "mean_Å": 2.19}, "W": {"count": 12, "shortest_Å": 2.69, "mean_Å": 3.11}}, "charge_e": 1.4, "volume_Å³": 13.0, "moment_μB": 0.0, "atoms_near": "C -1.30 -0.86 1.45; C 2.13 -0.43 0.28; C 0.43 1.97 -1.02; W -1.03 -2.49 -0.08; W -0.07 2.75 0.89; W 2.40 1.71 -0.13; W -1.94 -0.63 -2.15; W 0.74 0.82 -2.76; W 1.91 0.19 2.28; W 1.61 -2.43 0.68; W -0.77 0.61 2.92; C -2.92 0.94 -1.25; W 2.69 -1.16 -1.60; W -0.01 -2.02 2.68; W -1.48 2.29 -2.01"}, "at_the_top": {"neighbours": {"C": {"count": 3, "shortest_Å": 2.12, "mean_Å": 2.18}, "W": {"count": 10, "shortest_Å": 2.68, "mean_Å": 3.13}}, "charge_e": 1.37, "volume_Å³": 13.7, "moment_μB": 0.0, "atoms_near": "C -0.29 -1.39 1.58; C -1.85 0.49 -1.05; C 1.31 1.50 -1.00; W 0.90 2.33 0.97; W -0.11 -2.79 -0.09; W -0.58 1.93 -2.01; W -1.23 -1.13 -2.37; W 0.17 0.08 3.04; W 1.64 0.30 -2.69; C 3.01 -0.96 0.35; W -3.07 -1.02 -0.27; W 3.23 1.12 -0.11; W -1.88 2.13 2.11"}, "moving_most_across_the_top": "the guest", "at_the_end": {"neighbours": {"C": {"count": 3, "shortest_Å": 2.11, "mean_Å": 2.28}, "W": {"count": 10, "shortest_Å": 2.71, "mean_Å": 3.09}}, "charge_e": 1.29, "volume_Å³": 13.9, "moment_μB": 0.0}, "jump_Å": 1.98, "neighbours_left_behind": 8, "other_atoms_that_moved_over_1_Å": [], "band": [[0.0, 0.0], [0.2, 0.15], [0.6, 0.31], [1.1, 0.35], [1.2, 0.34], [1.6, 0.19], [2.0, 0.05]], "moved_with_spin": false, "rise_in_the_cell's_pressure_from_start_to_top_GPa": -0.13, "estimated_change_at_a_relaxed_volume_eV": {"barrier": 0.0}}}], "run_times": ["r²SCAN relaxations and elastic bands in our DFT code, for a hop into a vacancy, 4 runs (107 atoms): 27 to 54 s each on one H200.", "searches for lower electronic states, and single points in r²SCAN, PBEsol and RPBE, in our DFT code, 7 runs (107 to 108 atoms): 27 to 97 s each on one H200.", "a search for paths on the learned potential PET-MAD-S 1.6, 4 runs (107 atoms): 40 to 774 s each on 4 vCPUs (AMD EPYC).", "r²SCAN relaxations and elastic bands in our DFT code, for a hop into a vacancy, 4 runs (107 atoms): 24 to 29 s each on one H100.", "searches for lower electronic states, and single points in r²SCAN, PBEsol and RPBE, in our DFT code, 8 runs (107 to 108 atoms): 30 to 87 s each on one H100.", "r²SCAN relaxations in our DFT code, of a guest on the host's site, 4 runs (108 atoms): 75 to 141 s each on 8 vCPUs (AMD EPYC, AMD EPYC 9755).", "r²SCAN relaxation of an element's crystal in our DFT code, 2 runs (1 atoms): 9 s each on 8 vCPUs (AMD EPYC).", "PBEsol relaxation of an element's crystal in our DFT code, 2 runs (1 atoms): 7 s each on 8 vCPUs (AMD EPYC).", "RPBE relaxation of an element's crystal in our DFT code, 2 runs (1 atoms): 6 to 8 s each on 8 vCPUs (AMD EPYC)."]}